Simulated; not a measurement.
{"formula": "NH4CH2NS2", "space_group": "Pca2_1", "property": "effective masses", "method": {"name": "r²SCAN+rVV10 without spin–orbit coupling or phonons, as the bare bands' conductivity masses, averaged over each edge's carriers at 300 K", "program": "The DFT code and BoltzTraP2 26.3.1", "known_error": "We have no test on crystals of molecules, whose masses depend strongly on the functional, and whose real carriers often hop as small polarons."}, "notes": ["A carrier's mass is the harmonic mean over directions.", "The distance to the next band is the least at one k-point, among the states within 0.1 eV of the edge.", "Coordinates of k are in the reciprocal axes of the conventional cell.", "The remaining notes are on the crystal's structure and ground state.", "In a crystal of molecules, the gap in r²SCAN+rVV10 was typically 35 to 45% narrower than by G₀W₀ in our tests."], "values": {"electron_mass_mₑ": 1.8, "electron_masses_by_direction_mₑ": {"along b": 1.2, "along c": 1.9, "along a": 3.9}, "electron_density_of_states_mass_mₑ": 2.1, "effective_density_of_conduction_states_at_300_K_per_cm3": 7.4e+19, "conduction_bottom_at": "zone-boundary point k = (0, 0.5, 0)", "distance_to_the_next_conduction_band_eV": 0.11, "hole_mass_mₑ": 2.9, "hole_masses_by_direction_mₑ": {"along c": 1.7, "along b": 2.8, "along a": 10}, "hole_density_of_states_mass_mₑ": 4.8, "effective_density_of_valence_states_at_300_K_per_cm3": 2.6e+20, "valence_top_at": "near k = (0.4, 0.5, 0)", "distance_to_the_next_valence_band_eV": 0.0}, "structure": {"cell": {"a": 8.109, "b": 5.518, "c": 10.568}, "sites": [["C", "4a", 0.0868, 0.1336, 0], ["H", "4a", 0.1527, 0.5225, 0.3849], ["H", "4a", 0.1634, 0.5153, 0.2253], ["H", "4a", 0.1883, 0.38, 0.8121], ["H", "4a", 0.2063, 0.0583, 0.1661], ["H", "4a", 0.2011, 0.6863, 0.8122], ["H", "4a", 0.2443, 0.8557, 0.0445], ["N", "4a", 0.1858, 0.0071, 0.0754], ["N", "4a", 0.232, 0.5261, 0.3076], ["S", "4a", 0.0032, 0.3998, 0.0554], ["S", "4a", 0.0493, 0.0307, 0.8494]], "relaxed_in": "r²SCAN+rVV10", "starting_structure": "a calculated one from the Materials Project"}, "ground_state": {"method": "r²SCAN+rVV10", "program": "dft", "energy_above_hull_meV_per_atom": 28, "magnetic_order": "none"}, "run_times": {"this_property": ["r²SCAN+rVV10 single point with band energies, 7 runs (44 atoms, 24 k-points): from 9 s (bands at 1 k-point) to 68 s (bands at 320 k-points) on 16 vCPUs (Intel Xeon), summing to 4.6 min.", "BoltzTraP2, band interpolation and Boltzmann transport (44 atoms, 8 bands, 484 irreducible k-points): 10 s on 4 vCPUs (AMD EPYC).", "Together these used 74 vCPU-minutes."]}}